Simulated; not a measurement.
{"formula": "WP2", "space_group": "C2/m", "property": "electron–phonon coupling and superconductivity", "method": {"name": "Harmonic phonons and their coupling to the electrons by linear response in PBEsol, with spin–orbit coupling, and then the isotropic Eliashberg equations, with an assumed μ* of 0.13, the conventional value (arXiv:cond-mat/9604124), which we take at the phonons' root mean square energy", "program": "dft", "known_error": "In our tests on 11 heavy superconductors it gave 0.4 to 3.4 times the measured transition temperatures, and typically 0.8 times."}, "notes": ["The mesh of phonons stands for a supercell 12 Å wide. The electrons' smearing of 0.4 eV, with which the phonons were calculated, can hide a weak charge-density wave. For the sums over the Fermi surface, the phonons and their coupling were interpolated onto a much denser mesh.", "With an eighth of the points on the mesh for the Fermi surface, λ comes out within 1%. The full mesh's density of states is within 3% of the converged one. The phonons' own mesh wasn't refined. At q = (0, 0, 0.5), q = (0.5, 0.5, −0.5) and q = (1, 0, −0.5) in the reciprocal axes of the cell that is given, where a distortion would double the primitive cell, the phonons are merely interpolated, so an instability there could be missed.", "A transition temperature of zero means that none was found down to 0.1 K.", "It's in PBEsol since we don't run r²SCAN's linear response with spin–orbit coupling.", "The remaining notes are on the crystal's structure and ground state.", "A real form can lie above another if it is made at high pressure or temperature. DFT can also misrank two forms, as r²SCAN puts rutile above anatase, and hcp Co above bcc."], "caution": "Some of these results are doubtful; see the notes after them.", "structure": {"cell": {"a": 8.483, "b": 3.19, "c": 7.476, "beta": 119.28}, "sites": [["W", "4i", 0.158, 0, 0.2067], ["P", "4i", 0.1385, 0, 0.5252], ["P", "4i", 0.4, 0, 0.0991]], "relaxed_in": "r²SCAN", "starting_structure": "a measured one from the Crystallography Open Database"}, "values": {"electron_phonon_coupling_lambda": 0.32, "lambda_by_the_element_that_moves": {"W": 0.15, "P": 0.17}, "three_lowest_branches_share_of_lambda_percent": 29, "most_strongly_coupled_share_of_the_zone_that_gives_half_of_lambda_percent": 26, "superconducting_temperature_K": 0.0, "superconducting_temperature_at_other_mu_star_K": {"0.10": 0.24, "0.16": 0}, "superconducting_temperature_anisotropic_K": 0.0, "sommerfeld_coefficient_with_phonon_enhancement_mJ_per_K2_per_mol_of_formula_units": 2.3, "states_of_both_spins_at_fermi_level_per_eV_per_atom": 0.24, "plasma_energy_eV": 2.7, "root_mean_square_fermi_speed_1e6_m_per_s": 0.4, "coupling_weighted_logarithmic_mean_phonon_energy_meV": 24, "coupling_weighted_root_mean_square_phonon_energy_meV": 30, "lambda_times_mean_square_phonon_energy_meV2": 280, "phonon_energy_below_which_half_of_lambda_lies_meV": 26, "highest_phonon_energy_meV": 61}, "measured": ["Measured on WP2 (Cmc21): Sommerfeld coefficient 0.5 mJ/(K² mol of atoms) (at low temperatures, by heat capacity, on single crystals)."], "ground_state": {"method": "r²SCAN", "program": "dft", "energy_above_hull_meV_per_atom": 36, "magnetic_order": "none"}, "notes_on_the_results": {"notes": ["The values aren't for the structure given, but for the one to which it relaxes again in PBEsol without spin–orbit coupling, where its volume is 1.9% smaller.", "The remaining notes are on the crystal's structure and ground state.", "The crystal lies 36 meV per atom above another structure of this formula, one from our own calculations in space group P-6m2."]}, "run_times": {"this_property": ["PBEsol single point, 2 runs (6 atoms): 5 s (108 k-points) and 14 s (1,080 k-points) on 4 vCPUs (Intel Xeon).", "PBEsol relaxation (6 atoms, 480 k-points, 6 steps): 16 s on 4 vCPUs (Intel Xeon).", "PBEsol+SOC DFPT electron–phonon coupling with its ground state, Boltzmann resistivity and Eliashberg equations (6 atoms, 648 k-points, 24-point q-mesh, 12,288-point fine k- and q-mesh): 88 min on 60 vCPUs (Intel Xeon).", "Together these used 88 vCPU-hours."]}}